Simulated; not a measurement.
{"series": "MoOI3* → MoI3* + O*, on the clean faces of conductors", "what_changes": "the face", "about": "These values are gathered from the members' own records, and the series may have further members that aren't given here. A pair of members is compared in the methods that have both. The methods disagree on it if two put it in opposite orders, each by more than any stated margin, and it's otherwise too close to tell if one is within that margin. Signs are counted likewise. A percentage is null where the mean size is within the margin. Agreement between methods doesn't show that they're right.", "quantities": [{"quantity": "the reaction's energy, in eV", "methods_and_checks": ["Plane-wave PAW DFT. rev-vdW-DF2 made the structures and vibrations, from starts that learned potentials proposed, and r²SCAN+rVV10, optB88-vdW and RPBE are single points on those structures. optB88-vdW is close kin to rev-vdW-DF2, so their agreement shows little, and RPBE has no dispersion, so it binds large fragments too weakly. A star marks what is adsorbed. Each fragment is alone in its cell on a clean face, where a film that grows is crowded and rough. Energies are electronic, with no zero-point energy unless they say so. Against 9 binding energies of H, O and small molecules on Ru, Rh and Ir, derived from measurements, the mean absolute error was 0.33 eV (29% of the mean size) in rev-vdW-DF2, 0.49 (43%) in r²SCAN+rVV10, 0.33 (29%) in optB88-vdW and 0.29 (25%) in RPBE. In rev-vdW-DF2, all of them were too strong. RPBE's error is mostly that of NH₃ and two alkanes, which it binds too weakly or not at all. In rev-vdW-DF2, 7 differences between them of over 0.2 eV (0.61 on average) were 25% off, and 100% had the right sign. So rev-vdW-DF2 missed our pass mark (0.2 eV and 25%, with differences under 50% off and 85% right in sign). Trends between faces are barely tested. No measured case had a halogen, a precursor or a large ligand, or was on Mo or a compound. In all 26 whole reactions that were checked against tabulated enthalpies (of metal halides, carbonyls and RuO₄), all four methods put the way from the gaseous precursor to the film too far uphill, by a mean 1.6 to 1.9 eV a molecule (47% to 57% of the mean size). Their spread doesn't show this error, and how it's shared among the steps is unknown."], "members": [{"member": "Mo(110)", "note": "MoI3* is 0.79 eV higher in rev-vdW-DF2 in the lowest pose found with no bond past the usual limit.", "rev-vdW-DF2": -0.43, "r²SCAN+rVV10": -0.45, "optB88-vdW": -0.42, "RPBE": -0.52}, {"member": "Mo(321)", "note": "MoOI3* has a pose 0.42 eV lower in rev-vdW-DF2 that counts as broken, though its Mo–I distance is only 3.63 Å, so its energy depends on where a bond is taken to end. MoI3* is 0.21 eV higher in rev-vdW-DF2 in the lowest pose found with no bond past the usual limit.", "rev-vdW-DF2": -1.0, "r²SCAN+rVV10": -1.07, "optB88-vdW": -1.0, "RPBE": -1.17}, {"member": "Mo₃Si(110)", "rev-vdW-DF2": -0.14, "r²SCAN+rVV10": -0.06, "optB88-vdW": -0.13, "RPBE": -0.32}, {"member": "Mo₅Si₃(110)", "rev-vdW-DF2": -1.33, "r²SCAN+rVV10": -1.43, "optB88-vdW": -1.33, "RPBE": -1.26}, {"member": "hexagonal MoSi₂(10-11)", "note": "MoOI3* moves an atom of the slab by 0.77 Å, so it doesn't simply lie on the face as that was cut. MoI3* moves an atom of the slab by 1.04 Å, so it doesn't simply lie on the face as that was cut.", "rev-vdW-DF2": -0.13, "r²SCAN+rVV10": -0.37, "optB88-vdW": -0.11, "RPBE": -0.35}, {"member": "tetragonal MoSi₂(110)", "rev-vdW-DF2": 0.3, "r²SCAN+rVV10": 0.21, "optB88-vdW": 0.25, "RPBE": 0.23}, {"member": "tetragonal MoSi₂(112)", "rev-vdW-DF2": -0.81, "r²SCAN+rVV10": -0.79, "optB88-vdW": -0.8, "RPBE": -0.94}]}, {"quantity": "the barrier, as the rise from the reactants to the highest of them, the top and the products, in eV"}]}